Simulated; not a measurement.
{"formula": "NiZr6Cl15", "space_group": "Im-3m", "property": "orbital make-up of the electronic states", "method": {"name": "r²SCAN, with Löwdin's projections of the states", "program": "our DFT code", "known_error": "In our tests on 61 crystals, our DFT code and VASP agreed within 0.05 eV on a centre and 1 point on a share nine times in ten, but another choice of orbitals often changes a share by 10 to 60% of itself, and typically moves a centre by 0.1 eV, or by 0.3 for an early metal's d and 0.7 for a metal's p."}, "notes": ["Our DFT code projects the states on free atoms' orbitals, made orthogonal by Löwdin's method, and our own script averages over energy, so counts and shares are approximate.", "A shell's centre is the mean energy of the middle 80% of its filled states, over all its element's atoms, and its marks are the means around their 10% and 90% points. Its count includes its share of the bonds, so a formally empty shell has one too.", "Energies are from the Fermi level, and states are counted down to −12 eV, or −17 for Zr 4d and Cl 3p. A shell may have gaps between its marks, so its centre is a mean and needn't be a level. Weight in a distant band can pull a mark far out, and the centre too.", "Densities of states are of both spins, and are converged to about 5%, except beside narrow peaks and in dips. Those at the Fermi level are averaged over about 0.1 eV, so beside a steep edge they take in its tail.", "The rest of the states lies in shells that aren't named, such as most elements' outer s, or in no orbital, as between the atoms. Most metals' empty p shells aren't projected on, so their neighbours' counts and shares take in part of that weight.", "The remaining notes are on the crystal's structure and ground state.", "Without a U, r²SCAN can turn an insulating oxide or halide with moments into a metal.", "r²SCAN can give a metal moments that are too large, or that the real one lacks, and can choose the wrong order."], "caution": "The crystal's structure or ground state is in some doubt; see the notes after the results.", "values": {"filled_shells": {"Ni 3d": {"electrons_per_atom": 8.6, "centre_eV": -3.62, "lower_mark_eV": -4.3, "upper_mark_eV": -3.3}, "Zr 4d": {"electrons_per_atom": 2.5, "centre_eV": -4.14, "lower_mark_eV": -6.5, "upper_mark_eV": -1.1}, "Cl 3p": {"electrons_per_atom": 5.4, "centre_eV": -5.23, "lower_mark_eV": -6.5, "upper_mark_eV": -4.0}}, "states_at_the_fermi_level_per_eV_per_atom": 0.42, "mean_states_per_eV_per_atom_in_ranges_from_the_fermi_level": {"−1.5 to 0 eV": 0.16, "−0.3 to 0 eV": 0.15, "0 to 0.3 eV": 0.54, "0 to 1.5 eV": 0.7}, "shares_at_the_fermi_level_percent": {"Zr 4d": 73, "Ni 3d": 16, "Cl 3p": 9, "the rest": 2}, "states_at_the_fermi_level_per_eV_per_atom_of_its_element": {"Ni 3d": 1.44, "Zr 4d": 1.13, "Cl 3p": 0.055}}, "structure": {"cell": {"a": 10.272}, "sites": [["Ni", "2a", 0, 0, 0], ["Zr", "12e", 0.2416, 0, 0], ["Cl", "6b", 0, 0.5, 0.5], ["Cl", "24h", 0, 0.2476, 0.2476]], "relaxed_in": "r²SCAN", "starting_structure": "a calculated one from the Materials Project"}, "ground_state": {"method": "r²SCAN", "program": "our DFT code", "energy_above_hull_meV_per_atom": 0, "magnetic_order": "ferromagnetic", "kind_of_order_is_decided_in_this_method": false}, "notes_on_the_results": {"notes": ["Within 1.5 eV of the Fermi level the density of states, per eV and atom and averaged over about 0.1 eV, is highest (1.72) at +1.10 eV. It stays above half of that from +0.83 to +1.28 eV. Unaveraged, it is under 0.002, as in a gap or a very light band, from about −1.13 to −0.23 eV.", "The remaining notes are on the crystal's structure and ground state.", "The magnetic order is undecided, since the lowest states are too close to rank with confidence.", "The ground state's Fermi level lies about 0.2 eV above a gap of about 0.9 eV, with 1 electron between them for every 22 atoms."]}, "run_times": {"this_property": ["Our DFT code, r²SCAN single point with density of states (22 atoms, 5×5×5 k-mesh, 9×9×9 k-mesh for the density of states, spin-polarised): 57 s on 16 vCPUs (AMD EPYC)."]}}